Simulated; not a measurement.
{"formula": "Hf2ZrFe3", "space_group": "P4/mmm", "property": "orbital make-up of the electronic states", "method": {"name": "r²SCAN, with Löwdin's projections of the states", "program": "our DFT code", "known_error": "In our tests on 61 crystals, our DFT code and VASP agreed within 0.05 eV on a centre and 1 point on a share nine times in ten, but another choice of orbitals often changes a share by 10 to 60% of itself, and typically moves a centre by 0.1 eV, or by 0.3 for an early metal's d and 0.7 for a metal's p."}, "notes": ["Our DFT code projects the states on free atoms' orbitals, made orthogonal by Löwdin's method, and our own script averages over energy, so counts and shares are approximate.", "A shell's centre is the mean energy of the middle 80% of its filled states, over all its element's atoms, and its marks are the means around their 10% and 90% points. Its count includes its share of the bonds, so a formally empty shell has one too.", "Energies are from the Fermi level, and states are counted down to −12 eV, or −17 for Hf 5d and Zr 4d. A shell may have gaps between its marks, so its centre is a mean and needn't be a level. Weight in a distant band can pull a mark far out, and the centre too.", "Densities of states are of both spins, and are converged to about 5%, except beside narrow peaks and in dips. Those at the Fermi level are averaged over about 0.1 eV, so beside a steep edge they take in its tail.", "The rest of the states lies in shells that aren't named, such as most elements' outer s, or in no orbital, as between the atoms. Most metals' empty p shells aren't projected on, so their neighbours' counts and shares take in part of that weight.", "These states are calculated without spin–orbit coupling, which would split Hf 5d.", "The remaining notes are on the crystal's structure and ground state.", "r²SCAN puts the magnetic metals Cr, Fe and Co too low in energy beside many of their compounds, so one that has been made can seem unstable, most of all where that element is among its competing phases.", "r²SCAN can give a metal moments that are too large, or that the real one lacks, and can choose the wrong order."], "values": {"filled_shells": {"Hf 5d": {"electrons_per_atom": 3.1, "centre_eV": -2.25, "lower_mark_eV": -3.9, "upper_mark_eV": -0.8}, "Zr 4d": {"electrons_per_atom": 3.2, "centre_eV": -2.17, "lower_mark_eV": -3.8, "upper_mark_eV": -0.8}, "Fe 3d": {"electrons_per_atom": 6.9, "centre_eV": -1.51, "lower_mark_eV": -2.9, "upper_mark_eV": -0.5}}, "states_at_the_fermi_level_per_eV_per_atom": 0.32, "mean_states_per_eV_per_atom_in_ranges_from_the_fermi_level": {"−1.5 to 0 eV": 1.7, "−0.3 to 0 eV": 0.41, "0 to 0.3 eV": 0.35, "0 to 1.5 eV": 0.64}, "shares_at_the_fermi_level_percent": {"Fe 3d": 47, "Hf 5d": 21, "Zr 4d": 12, "the rest": 21}, "states_at_the_fermi_level_per_eV_per_atom_of_its_element": {"Hf 5d": 0.2, "Zr 4d": 0.22, "Fe 3d": 0.3}}, "structure": {"cell": {"a": 3.163, "c": 9.374}, "sites": [["Hf", "2g", 0, 0, 0.3344], ["Zr", "1a", 0, 0, 0], ["Fe", "1d", 0.5, 0.5, 0.5], ["Fe", "2h", 0.5, 0.5, 0.1687]], "relaxed_in": "r²SCAN", "starting_structure": "a calculated one from the Alexandria database"}, "ground_state": {"method": "r²SCAN", "program": "our DFT code", "energy_above_hull_meV_per_atom": 106, "magnetic_order": "antiferromagnetic"}, "notes_on_the_results": {"notes": ["Within 1.5 eV of the Fermi level the density of states, per eV and atom and averaged over about 0.1 eV, is highest (2.85) at −1.20 eV. It stays above half of that from −1.98 to −0.58 eV, which reaches beyond those 1.5 eV. Within 1.5 eV of the Fermi level it is lowest (0.32) at the Fermi level."]}, "run_times": {"this_property": ["Our DFT code, r²SCAN single point with density of states (12 atoms, 363 k-points, 1,764-point k-mesh for the density of states, spin-polarised): 49 s on 16 vCPUs (AMD EPYC)."]}}